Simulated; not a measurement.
{"formula": "LaRu4Sb12", "space_group": "Im-3", "property": "the elastic constants, and the bulk, shear and Young's moduli", "method": {"name": "small strains, starting from the crystal as relaxed in r²SCAN+rVV10", "program": "our DFT code", "run_in": "r²SCAN+rVV10", "as_run": ["Our DFT code strained the relaxed crystal, in r²SCAN+rVV10."], "in_general": "The cell is strained slightly along each independent direction, its atoms are relaxed, and the elastic constants are read from the stresses, in the ground state's own method and magnetic order. The moduli are Hill's means for a dense polycrystal at 0 K. They say how a perfect crystal gives at first, and nothing of when it yields or breaks. Our DFT code, VASP or ABINIT gives the forces and stresses, and our own scripts fit the constants to them. Outside our DFT code they also relax the atoms, and they correct VASP's stress for its cutoff."}, "notes": ["Our DFT code strained the relaxed crystal, in r²SCAN+rVV10."], "structure": {"cell": {"a": 9.301}, "sites": [["La", "2a", 0, 0, 0], ["Ru", "8c", 0.25, 0.25, 0.25], ["Sb", "24g", 0, 0.1582, 0.3415]], "relaxed_in": "r²SCAN+rVV10", "starting_structure": "a calculated one from the Materials Project"}, "values": {"bulk_modulus_in_GPa": 108, "shear_modulus_in_GPa": 58, "Young's_modulus_in_GPa": 147}, "notes_on_the_results": {"notes": ["Elastic constants in GPa (atoms relaxed under strains of about 2%): C₁₁ = 216, C₁₂ = 54.4, C₄₄ = 45.9.", "A polycrystal, by Hill's mean: bulk modulus 108 GPa, shear modulus 57.7 GPa, Young's modulus 147 GPa, Poisson's ratio 0.27."]}, "run_times": {"this_calculation": ["Our DFT code, r²SCAN+rVV10 relaxation in a fixed cell for the elastic constants, 2 runs (17 atoms, 9×9×9 k-mesh, 5 steps): 5.4 to 6.1 min each on 16 vCPUs (AMD EPYC)."]}}